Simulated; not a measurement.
{"film": "amorphous In–Ga–Zn oxide (In:Ga:Zn = 1:3:2)", "defect": "one H in an oxygen vacancy", "method": "Plane-wave PAW DFT in VASP 6.6.1, with the potentials In_d, Ga_d_GW, Zn, O and H, at 450 eV, in a periodic amorphous cell of about 72 metal atoms, made self-consistent at the one k-point (¼, ¼, ¼). Each run begins with a rough one in PBEsol, which in a charged cell gives a BRMIX warning, as it starts from neutral atoms. Every run is a single point at a structure that r²SCAN relaxed in our DFT code, in a cell that a learned potential had quenched. A defect's structure is a minimum from a search about one site. It needn't be the lowest there, nor its charge the stable one. The cell has one defect for about 100 O, and a uniform background cancels any charge. Its O are matched to the perfect film's by the least movement, which also names any vacant site, and a distance from the defect is from the nearest of that site and its H. r²SCAN and LAK are meta-GGAs, and HSE06 is a screened hybrid. A quadrupole coupling, as NMR sees it, is C_Q = eQV_zz/h, where V_zz is the largest principal value in size of the electric field gradient at the nucleus, with the atoms at rest and no spin. η is that tensor's asymmetry, from 0 to 1, and near 1 the sign of C_Q means little. Q is 2.85783 for ²H, −25.58 for ¹⁷O, 772 for ¹¹⁵In, 107 for ⁷¹Ga and 122 for ⁶⁷Zn, in mb (Pyykkö, Mol. Phys. 116, 1328, 2018), the last good to 8%. The cores are frozen, so their polarisation is left out. The atoms described are any H, any hydroxyl's O, the nearest metal to any H on metal and, where electrons are trapped, the nearby metal or pair of metals whose spheres gain most s electrons in r²SCAN. Beside an H, those must also match the metals that hold the electrons in our DFT code. If that leaves no O or no metal, the most changed one is added, which is that within 4 Å whose 1s level the defect moves most, up or down. In, Ga and Zn count as bonded to O within 2.65, 2.35 and 2.5 Å, and to H within 2.45, 2.2 and 2.25, and H to O within 1.3.", "film's_making": "The film is modelled by 8 cubic, periodic and stoichiometric cells of 168 atoms, with no surface and no hydrogen of their own. A learned potential cooled each from a melt, at 10 K/ps from 1,900 to 700 K, at no pressure. r²SCAN relaxed the cells to zero pressure, though a cube keeps a shear stress of about 1 GPa, and aged them: it put a vacancy (neutral, and +2) or a proton at each O, or a hydride beside each metal atom, relaxed, undid that and relaxed again, and kept any form that was over 0.04 eV lower with no O–O or metal–metal bond. A wider search can still find lower ones. A sputtered or ALD film isn't made so, and its structure may differ.", "known_errors": "Against PySCF's r²SCAN with all electrons in 11 small molecules, the gradients at In, Ga and Zn were on average 10 to 12% too small with the usual potentials, and 2 to 4% with semicore ones, which free the next s and p shells. With either they were about 4% too small at O, and 3% too large at H. In four cells of amorphous InGaZnO₄, semicore potentials raised In's by 10%, Ga's by 9% and Zn's by 4%. No value here is corrected for that. In five defects' cells with the usual potentials, a cutoff of 600 eV or four k-points moved an element's in r²SCAN by under 1% on average. No larger cell was tried, and no second code has repeated a film.", "lab_check": "Against seven measured couplings of Zn, Ga and O in crystalline oxides and hydroxides, r²SCAN's median miss was 20%, which misses our bar of 15%, LAK's 20% and HSE06's 18%. r²SCAN's were 20 to 26% too small at three Ga, 43% at the one Zn, and up to 17% too large at three O. With semicore potentials, which we tried afterwards, its median miss was 18%. We found none at In or H, or in a film.", "series": "Quadrupole couplings: single H atoms in oxygen vacancies in amorphous In–Ga–Zn oxide (In:Ga:Zn = 1:3:2)", "cell": {"name": "cell 5, site 165", "atoms_with_no_defect": "In12 Ga36 Zn24 O96", "side_Å": 12.89, "film's_density_g/cm³": 5.48}, "charge": "+1", "hydrogen_is": "H on metal", "metals_about_the_vacant_site_in_the_perfect_film": "Ga2Zn", "atoms_within_4_Å_of_the_defect_or_described_below,_by_their_numbers_in_this_cell,_xyz_in_Å": "the vacant site: 0.22 -0.01 -0.32; H 167: 0.00 0.00 0.00; Ga 44: -1.65 0.36 -0.33; Zn 58: 0.94 -0.27 1.47; Ga 36: 1.33 -1.28 -2.05; O 140: 1.21 -2.59 -0.89; O 144: -2.50 0.40 1.29; O 142: -2.38 -0.92 -1.53; O 153: -1.97 1.86 -1.27; O 152: -0.12 -1.27 2.82; O 77: 0.16 -0.89 -3.36; O 132: 2.09 1.09 2.25; O 130: 2.73 -0.30 -2.53; O 76: 2.41 -1.55 1.81; Zn 71: -1.96 -0.46 2.95; Ga 41: -1.55 -1.61 -3.14; O 114: 1.27 2.29 -3.04; O 111: -1.55 3.25 1.27; Zn 63: -1.39 3.56 -0.57", "nuclei": [{"nucleus": "²H of atom 167", "is": "an H on metal", "neighbours_(and_how_many_O_each_metal_has)": "Ga at 1.72 Å (3 O), Zn at 1.77 Å (3 O); nearest O at 2.84 and 2.98 Å", "C_Q_MHz": {"r²SCAN": 0.062, "LAK": 0.064, "HSE06": 0.064}, "η": {"r²SCAN": 0.33, "LAK": 0.33, "HSE06": 0.33}}, {"nucleus": "¹⁷O of atom 140", "is": "the most changed O within 4 Å", "neighbours_(and_how_many_O_each_metal_has)": "Ga at 1.75 Å (3 O), Ga at 1.86 Å (4 O)", "from_the_defect_Å": 2.83, "in_the_perfect_film": "Ga at 1.81 Å (4 O), Ga at 1.82 Å (4 O)", "moved_from_there_Å": 0.17, "in_the_perfect_film_in_r²SCAN": {"C_Q_MHz": -5.16, "η": 0.99}, "C_Q_MHz": {"r²SCAN": -5.81, "LAK": -5.54, "HSE06": -5.97}, "η": {"r²SCAN": 0.82, "LAK": 0.8, "HSE06": 0.84}}, {"nucleus": "⁷¹Ga of atom 44", "is": "the nearest metal to an H on metal", "neighbours": "O at 1.80, 1.83 and 1.90 Å; H at 1.72 Å; nearest metal Ga at 3.16 Å", "from_the_defect_Å": 1.72, "in_the_perfect_film": "O at 1.81, 1.85, 1.86 and 1.91 Å; nearest metal Zn at 3.20 Å", "moved_from_there_Å": 0.12, "in_the_perfect_film_in_r²SCAN": {"C_Q_MHz": 12.8, "η": 0.9}, "C_Q_MHz": {"r²SCAN": -17.5, "LAK": -17.5, "HSE06": -18.6}, "η": {"r²SCAN": 0.82, "LAK": 0.81, "HSE06": 0.82}}], "other_atoms_within_4_Å": {"columns": "the atom (and its neighbours), its distance from the defect in Å, C_Q in MHz in the perfect film in r²SCAN, the same here in r²SCAN, LAK and HSE06, and η here in r²SCAN", "rows": ["Zn 58 (3 O and 1 H, was 4 O) 1.77 18.3 12.5 12.8 13.0 0.80", "Ga 36 (3 O, was 4 O) 2.42 14.6 59.9 60.1 62.4 0.42", "O 144 (InGaZn) 2.84 5.41 5.36 5.03 5.54 0.53", "O 142 (Ga3) 2.98 5.74 6.10 5.72 6.30 0.12", "O 153 (GaZn2) 2.99 3.77 4.02 3.79 4.15 0.90", "O 152 (InZn3) 3.10 -2.62 -2.64 -2.42 -2.81 0.66", "O 77 (Ga2Zn) 3.17 4.77 4.75 4.38 4.97 0.20", "O 132 (Ga2Zn) 3.26 5.27 5.34 5.02 5.48 0.69", "O 130 (InGa2) 3.36 4.40 -4.47 -4.19 -4.63 0.84", "O 76 (InGaZn2) 3.39 2.08 -1.62 -1.53 -1.75 0.79", "Zn 71 (4 O) 3.57 -13.9 -14.8 -15.0 -15.5 0.73", "Ga 41 (4 O) 3.69 -19.8 -24.6 -24.6 -25.7 0.30", "O 114 (In2Ga) 3.71 -4.07 -3.91 -3.68 -4.05 0.40", "O 111 (InZn2) 3.81 4.48 4.28 3.86 4.47 0.34", "Zn 63 (4 O) 3.87 26.3 25.0 25.3 25.6 0.61"]}, "run_times": ["r²SCAN ground state, with core levels and field gradients, in VASP, 2 runs (168 atoms): 504 to 1,029 s each on 16 vCPUs (AMD EPYC, Intel Xeon).", "LAK ground state, with core levels and field gradients, in VASP (168 atoms): 883 s on 16 vCPUs (Intel Xeon).", "HSE06 ground state, with core levels and field gradients, in VASP (168 atoms): 4,088 s on 16 vCPUs (AMD EPYC)."]}